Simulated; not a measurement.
{"formula": "CuGaO2", "space_group": "I-42d", "property": "plasma frequency and Fermi velocity", "method": {"name": "r²SCAN", "program": "The DFT code and BoltzTraP2 26.3.1", "known_error": "In our tests on 28 metals, its plasma frequencies missed the measured ones by 13% in the median and were mostly too high, most of all in the magnets Fe and FeSn, at 1.7 and 2.6 times the measured."}, "notes": ["BoltzTraP2 interpolated the bands from 1352 irreducible k-points. The sums over the Fermi surface are at 300 K, without spin–orbit coupling. The plasma frequency is Drude's, unscreened. All electrons are taken to have one mean free path λ, which isn't calculated. Correlations that make electrons heavier are left out.", "The remaining notes are on the crystal's structure and ground state.", "r²SCAN binds monovalent Cu in oxides too weakly against divalent Cu and the metal, by about 0.1 eV for each Cu atom in our test against measurement. So it makes Cu₂O unstable against CuO and Cu, though the real one is stable.", "r²SCAN puts Cu's and Ag's filled d levels too high, so such a compound's gap is typically 0.8 to 1.5 eV too narrow, and can close."], "caution": "Some of these results are doubtful; see the notes after them.", "structure": {"cell": {"a": 4.644, "c": 8.699}, "sites": [["Cu", "4a", 0, 0, 0], ["Ga", "4b", 0, 0, 0.5], ["O", "8d", 0.2946, 0.25, 0.125]], "relaxed_in": "r²SCAN", "starting_structure": "a calculated one from the Open Quantum Materials Database"}, "values": {"plasma_frequency_eV": 0.61, "rms_fermi_velocity_1e5_m_per_s": 1.01, "resistivity_times_mean_free_path_1e-16_ohm_m2": 177, "lowest_plasma_frequency_eV": 0.53, "highest_plasma_frequency_eV": 0.65, "resistivity_times_mean_free_path_along_best_axis_1e-16_ohm_m2": 164, "resistivity_times_mean_free_path_along_worst_axis_1e-16_ohm_m2": 208}, "ground_state": {"method": "r²SCAN", "program": "dft", "energy_above_hull_meV_per_atom": 176, "magnetic_order": "none"}, "notes_on_the_results": {"notes": ["The plasma frequency is 0.65 eV in the ab plane and 0.53 along c, with a root mean square of 0.61. On their own k-mesh, these sums have 0.16 states per eV and atom at the Fermi level.", "The resistivity times λ is 164 × 10⁻¹⁶ Ω m² in the ab plane and 208 along c, with a harmonic mean of 177.", "In this method it has few carriers, whose number rests on a slight overlap of the bands, so these figures are only rough.", "The remaining notes are on the crystal's structure and ground state.", "The crystal lies 176 meV per atom above another structure of this formula, one from the Materials Project in space group R-3m."]}, "run_times": {"this_property": ["r²SCAN single point with band energies, 2 runs (8 atoms, 432 k-points): 13 s (bands at 84 k-points) and 21 s (bands at 210 k-points) on 4 vCPUs (AMD EPYC).", "r²SCAN single point with band energies, 5 runs (8 atoms, 432 k-points): from 11 s (bands at 320 k-points) to 30 s (bands at 1,352 k-points) on 16 vCPUs (AMD EPYC), summing to 80 s.", "BoltzTraP2, band interpolation and Boltzmann transport, 4 runs (8 atoms, 5 bands): from 6 s (84 irreducible k-points) to 15 s (1,352 irreducible k-points) on 4 vCPUs (AMD EPYC), summing to 34 s.", "Together these used 26 vCPU-minutes."]}}